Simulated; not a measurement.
{"formula": "BaPd6In12", "space_group": "R-3m", "property": "electric field gradients and quadrupole couplings", "method": {"name": "r²SCAN", "program": "our DFT code", "known_error": "In our tests on 74 crystals, 83 quadrupole couplings of various elements lay typically 10% from the measured ones, and within 25% four times in five, though small ones can be far off."}, "notes": ["The gradients are for atoms at rest. Vzz is the tensor's principal value of largest size. A coupling is the size of eQVzz/h, for the isotope's tabulated quadrupole moment Q (Stone, IAEA, INDC(NDS)-0833, 2021). A site's number counts its element's sites in the structure's order.", "Spin–orbit coupling is left out, which can move the gradients at and beside In. In our tests it moved some heavy elements' by next to nothing, and Bi's in Bi₂Se₃ by over half.", "The gradient at Pd is what is left of large parts that cancel. In our repeats of gradients over 0.3 × 10²¹ V/m² that passed our other checks, our DFT code's and VASP's sizes differed by over a quarter at 3 of 36 sites of Pd and 12 of 55 of Pt."], "caution": "Some of these results are doubtful; see the notes after them.", "structure": {"cell": {"a": 12.441, "c": 9.515}, "sites": [["Ba", "3a", 0, 0, 0], ["Pd", "18h", 0.1426, 0.8574, 0.5863], ["In", "18g", 0.3813, 0, 0.5], ["In", "18h", 0.0864, 0.9136, 0.3311]], "relaxed_in": "r²SCAN", "starting_structure": "a calculated one from the Alexandria database"}, "values": {"sites": {"Ba": {"Vzz_1e21_V_per_m2": -1.47, "asymmetry": 0.0, "isotope": "137Ba", "quadrupole_coupling_size_MHz": 8.41, "highest_NQR_line_MHz": 4.2}, "Pd": {"Vzz_1e21_V_per_m2": -0.76, "asymmetry": 0.48, "isotope": "105Pd", "quadrupole_coupling_size_MHz": 12.1, "highest_NQR_line_MHz": 3.47}, "In1": {"Vzz_1e21_V_per_m2": 6.06, "asymmetry": 0.79, "Vzz_axis": "at 58° to its shortest bond (to Pd)", "isotope": "115In", "quadrupole_coupling_size_MHz": 113, "highest_NQR_line_MHz": 17.9}, "In2": {"Vzz_1e21_V_per_m2": 8.3, "asymmetry": 0.82, "Vzz_axis": "at 78° to its shortest bond (to Pd)", "isotope": "115In", "quadrupole_coupling_size_MHz": 155, "highest_NQR_line_MHz": 24.4}}}, "ground_state": {"method": "r²SCAN", "program": "our DFT code", "energy_above_hull_meV_per_atom": 70, "magnetic_order": "none"}, "notes_on_the_results": {"notes": ["By Löwdin's projections, In1's p orbital along the axis of Vzz holds 0.64 electrons, and the two across it 0.70 each on average; In2's p orbital along the axis of Vzz holds 0.59 electrons, and the two across it 0.68 each on average. These counts move charge from anions to cations, so they compare only between sites with like neighbours, and to about 0.03 electron. In our tests an imbalance of under 0.2 electron followed the gradient poorly.", "At Ba and Pd, a coarser mesh of k-points may change the gradient by up to a quarter, or by 0.04 × 10²¹ V/m² where it is small.", "Where the asymmetry is near 1, Vzz's sign and axis say little."]}, "run_times": {"this_property": ["Our DFT code, r²SCAN single point with electric field gradients, 2 runs (19 atoms): 20 s (208 k-points) and 42 s (400 k-points) on 16 vCPUs (Intel Xeon).", "Our DFT code, r²SCAN single point (19 atoms, 208 k-points): 36 s on 16 vCPUs (Intel Xeon).", "Together these used 26 vCPU-minutes."]}}